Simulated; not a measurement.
{"formula": "BiPdSnO6", "space_group": "P-31c", "property": "band gap", "method": {"name": "HSE06, without phonons or spin–orbit coupling, but for the values that name the coupling", "program": "dft", "known_error": "In our tests HSE06 closed several narrow gaps, of up to 0.3 eV, and an optical one of 0.75 eV. A zero can also be false where the real crystal has a lower symmetry."}, "notes": ["The calculation keeps the crystal's symmetry, so it could miss a gap that needs orbitals or charges to order, or atoms to pair."], "values": {"band_gap_eV": 0.0, "band_gap_with_spin_orbit_eV": 0.0}, "structure": {"cell": {"a": 5.279, "c": 9.421}, "sites": [["Bi", "2b", 0, 0, 0], ["Pd", "2c", "1/3", "2/3", 0.25], ["Sn", "2d", "2/3", "1/3", 0.25], ["O", "12i", 0.0105, 0.3626, 0.1328]], "relaxed_in": "r²SCAN", "starting_structure": "a calculated one from the Alexandria database"}, "ground_state": {"method": "r²SCAN", "program": "dft", "energy_above_hull_meV_per_atom": 106, "band_gap_eV": 0.0, "band_gap_with_spin_orbit_eV": 0.0, "magnetic_order": "none"}, "notes_on_the_results": {"notes": ["When HSE06 is made self-consistent with spin–orbit coupling, there is still no gap."]}, "run_times": {"this_property": ["HSE06 single point with band energies (18 atoms, 75 k-points, bands at 9 k-points): 53 s on 16 vCPUs (AMD EPYC).", "HSE06 single point (18 atoms, 75 k-points): 22 s on 16 vCPUs (AMD EPYC).", "r²SCAN+SOC single point with band energies (18 atoms, 150 k-points, with a search for the band edges over many further k-points): 33 s on 16 vCPUs (AMD EPYC).", "HSE06+SOC single point with band energies (18 atoms, 75 k-points, bands at 3 k-points): 5.8 min on 32 vCPUs (AMD EPYC).", "Together these used 3.6 vCPU-hours."]}}